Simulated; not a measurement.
{"formula": "TiFe5", "space_group": "Cmmm", "property": "orbital make-up of the electronic states", "method": {"name": "r²SCAN, with Löwdin's projections of the states", "program": "our DFT code", "known_error": "In our tests on 61 crystals, our DFT code and VASP agreed within 0.05 eV on a centre and 1 point on a share nine times in ten, but another choice of orbitals often changes a share by 10 to 60% of itself, and typically moves a centre by 0.1 eV, or by 0.3 for an early metal's d and 0.7 for a metal's p."}, "notes": ["Our DFT code projects the states on free atoms' orbitals, made orthogonal by Löwdin's method, and our own script averages over energy, so counts and shares are approximate.", "A shell's centre is the mean energy of the middle 80% of its filled states, over all its element's atoms, and its marks are the means around their 10% and 90% points. Its count includes its share of the bonds, so a formally empty shell has one too.", "Energies are from the Fermi level, and states are counted down to −12 eV, or −17 for Ti 3d. A shell may have gaps between its marks, so its centre is a mean and needn't be a level. Weight in a distant band can pull a mark far out, and the centre too.", "Densities of states are of both spins, and are converged to about 5%, except beside narrow peaks and in dips. Those at the Fermi level are averaged over about 0.1 eV, so beside a steep edge they take in its tail.", "The rest of the states lies in shells that aren't named, such as most elements' outer s, or in no orbital, as between the atoms. Most metals' empty p shells aren't projected on, so their neighbours' counts and shares take in part of that weight.", "The remaining notes are on the crystal's structure and ground state.", "r²SCAN puts the magnetic metals Cr, Fe and Co too low in energy beside many of their compounds, so one that has been made can seem unstable, most of all where that element is among its competing phases.", "r²SCAN can give a metal moments that are too large, or that the real one lacks, and can choose the wrong order."], "values": {"filled_shells": {"Ti 3d": {"electrons_per_atom": 3.0, "centre_eV": -2.12, "lower_mark_eV": -4.2, "upper_mark_eV": -0.5}, "Fe 3d": {"electrons_per_atom": 6.8, "centre_eV": -2.28, "lower_mark_eV": -4.2, "upper_mark_eV": -0.7}}, "states_at_the_fermi_level_per_eV_per_atom": 0.65, "mean_states_per_eV_per_atom_in_ranges_from_the_fermi_level": {"−1.5 to 0 eV": 1.44, "−0.3 to 0 eV": 0.78, "0 to 0.3 eV": 0.53, "0 to 1.5 eV": 0.56}, "shares_at_the_fermi_level_percent": {"Fe 3d": 72, "Ti 3d": 12, "the rest": 16}, "states_at_the_fermi_level_per_eV_per_atom_of_its_element": {"Ti 3d": 0.46, "Fe 3d": 0.57}}, "structure": {"cell": {"a": 4.096, "b": 8.834, "c": 4.033}, "sites": [["Ti", "2a", 0, 0, 0], ["Fe", "2c", 0.5, 0, 0.5], ["Fe", "4i", 0, 0.3305, 0], ["Fe", "4j", 0, 0.1721, 0.5]], "relaxed_in": "r²SCAN", "starting_structure": "a calculated one from the Alexandria database"}, "ground_state": {"method": "r²SCAN", "program": "our DFT code", "energy_above_hull_meV_per_atom": 31, "magnetic_order": "ferrimagnetic"}, "notes_on_the_results": {"notes": ["Within 1.5 eV of the Fermi level the density of states, per eV and atom and averaged over about 0.1 eV, is highest (2.28) at the lower end of that range. Within 1.5 eV of the Fermi level it is lowest (0.36) at +0.40 eV."]}, "run_times": {"this_property": ["Our DFT code, r²SCAN single point with density of states (6 atoms, 900 k-points, 5,184-point k-mesh for the density of states, spin-polarised): 46 s on 16 vCPUs (AMD EPYC)."]}}